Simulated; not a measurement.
{"formula": "RbGdTe2", "space_group": "R-3m", "property": "effective masses", "method": {"name": "r²SCAN+rVV10 without spin–orbit coupling or phonons, as the bare bands' conductivity masses, averaged over each edge's carriers at 300 K", "program": "The DFT code and BoltzTraP2 26.3.1", "known_error": "We have no test on magnets, whose masses depend strongly on the functional."}, "notes": ["A carrier's mass is the harmonic mean over directions.", "The distance to the next band is the least at one k-point, among the states within 0.1 eV of the edge.", "The masses are averaged over magnetic domains.", "Spin–orbit coupling on its heavy atoms can change the masses markedly.", "The moments are held in their order, which a real crystal may have lost at 300 K. Another order, even of nearly the same energy, can halve or double a heavy mass.", "The remaining notes are on the crystal's structure and ground state.", "The gap in r²SCAN+rVV10 is typically 20 to 30% too narrow, by our tests.", "With spin–orbit coupling a gap in r²SCAN+rVV10 is usually too narrow, so it needn't be nearer the real one than the gap without.", "r²SCAN+rVV10 can choose the wrong magnetic order, or give one to a crystal that really has none."], "values": {"electron_mass_mₑ": 0.64, "electron_masses_by_direction_mₑ": {"in the ab plane": 0.56, "along c": 0.89}, "electron_density_of_states_mass_mₑ": 1.1, "effective_density_of_conduction_states_at_300_K_per_cm3": 2.9e+19, "distance_to_the_next_conduction_band_of_its_spin_eV": 0.17, "hole_mass_mₑ": 0.61, "hole_masses_by_direction_mₑ": {"in the ab plane": 0.44, "along c": 2.8}, "hole_density_of_states_mass_mₑ": 1.1, "effective_density_of_valence_states_at_300_K_per_cm3": 3e+19, "distance_to_the_next_valence_band_of_its_spin_eV": 0.0}, "structure": {"cell": {"a": 4.526, "c": 25.294}, "sites": [["Rb", "3a", 0, 0, 0], ["Gd", "3b", 0, 0, 0.5], ["Te", "6c", 0, 0, 0.2345]], "relaxed_in": "r²SCAN+rVV10", "starting_structure": "a calculated one from the Alexandria database"}, "ground_state": {"method": "r²SCAN+rVV10", "program": "dft", "energy_above_hull_meV_per_atom": 0, "magnetic_order": "antiferromagnetic"}, "notes_on_the_results": {"notes": ["The magnetic cell is twice as large as the crystal's primitive cell. That folds the bands, so the next band can be the same one, brought from another wavevector."]}, "run_times": {"this_property": ["r²SCAN+rVV10 single point with band energies, 6 runs (8 atoms, 128 k-points, spin-polarised): from 12 s (bands at 27 k-points) to 33 s (bands at 320 k-points) on 16 vCPUs (AMD EPYC), summing to 2.2 min.", "BoltzTraP2, band interpolation and Boltzmann transport (8 atoms, 24 bands, 593 irreducible k-points): 48 s on 4 vCPUs (AMD EPYC).", "Together these used 39 vCPU-minutes."]}}